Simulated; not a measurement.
{"formula": "Sc2MgIr4In", "space_group": "P4/mmm", "property": "electron–phonon coupling and superconductivity", "method": {"name": "Harmonic phonons and their coupling to the electrons by linear response in PBEsol, with spin–orbit coupling, and then the isotropic Eliashberg equations, with an assumed μ* of 0.13, the conventional value (arXiv:cond-mat/9604124), which we take at the phonons' root mean square energy", "program": "dft", "known_error": "In our tests on 11 heavy superconductors it gave 0.4 to 3.4 times the measured transition temperatures, and typically 0.8 times."}, "notes": ["The mesh of phonons stands for a supercell 13 Å wide. The electrons' smearing of 0.4 eV, with which the phonons were calculated, can hide a weak charge-density wave. For the sums over the Fermi surface, the phonons and their coupling were interpolated onto a much denser mesh.", "A transition temperature of zero means that none was found down to 0.1 K.", "It's in PBEsol since we don't run r²SCAN's linear response with spin–orbit coupling."], "caution": "Some of these results are doubtful; see the notes after them.", "values": {"electron_phonon_coupling_lambda": 0.14, "lambda_by_the_element_that_moves": {"Sc": 0.02, "Mg": 0.01, "Ir": 0.09, "In": 0.01}, "three_lowest_branches_share_of_lambda_percent": 24, "most_strongly_coupled_share_of_the_zone_that_gives_half_of_lambda_percent": 42, "superconducting_temperature_K": 0.0, "superconducting_temperature_at_other_mu_star_K": {"0.10": 0, "0.16": 0}, "superconducting_temperature_anisotropic_K": 0.0, "sommerfeld_coefficient_with_phonon_enhancement_mJ_per_K2_per_mol_of_formula_units": 6.8, "states_of_both_spins_at_fermi_level_per_eV_per_atom": 0.32, "plasma_energy_eV": 4.5, "root_mean_square_fermi_speed_1e6_m_per_s": 0.63, "coupling_weighted_logarithmic_mean_phonon_energy_meV": 15, "coupling_weighted_root_mean_square_phonon_energy_meV": 20, "lambda_times_mean_square_phonon_energy_meV2": 56, "phonon_energy_below_which_half_of_lambda_lies_meV": 14, "highest_phonon_energy_meV": 43}, "structure": {"cell": {"a": 4.501, "c": 6.36}, "sites": [["Sc", "1a", 0, 0, 0], ["Sc", "1d", 0.5, 0.5, 0.5], ["Mg", "1b", 0, 0, 0.5], ["Ir", "4i", 0, 0.5, 0.2551], ["In", "1c", 0.5, 0.5, 0]], "relaxed_in": "r²SCAN", "starting_structure": "a calculated one from the Open Quantum Materials Database"}, "ground_state": {"method": "r²SCAN", "program": "dft", "energy_above_hull_meV_per_atom": 1, "magnetic_order": "none"}, "notes_on_the_results": {"notes": ["The values aren't for the structure given, but for the one to which it relaxes again in PBEsol without spin–orbit coupling, where its volume is 1.6% smaller.", "With an eighth of the points on the mesh for the Fermi surface, λ comes out within 1%. The full mesh's density of states is within 3% of the converged one. The phonons' own mesh wasn't refined. At q = (0.5, 0, 0), q = (0.5, 0, 0.5), q = (0.5, 0.5, 0) and q = (0.5, 0.5, 0.5) in the reciprocal axes of the cell that is given, where a distortion would double the primitive cell, the phonons are merely interpolated, so an instability there could be missed."]}, "run_times": {"this_property": ["PBEsol single point, 2 runs (8 atoms): 4 s (64 k-points) and 15 s (720 k-points) on 4 vCPUs (Intel Xeon).", "PBEsol relaxation (8 atoms, 294 k-points, 5 steps): 18 s on 4 vCPUs (Intel Xeon).", "PBEsol+SOC DFPT electron–phonon coupling with its ground state, Boltzmann resistivity and Eliashberg equations (8 atoms, 486 k-points, 18-point q-mesh, 9,216-point fine k- and q-mesh): 25 min on 60 vCPUs (Intel Xeon).", "Together these used 25 vCPU-hours."]}}